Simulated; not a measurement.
{"conductor": "TiSi2 (C54)", "space_group": "Fddd (70)", "shape": "a free-standing (010) film with both faces ending in Si that, as cut, lies 0.72 Å above the next layer, of Ti", "atoms_in_the_bare_cut's_repeat": "Ti2Si4", "nominal_thickness_nm_at_r²SCAN's_lattice": 0.41, "series": ["The (010) films of TiSi2 (C54) with both faces ending in Si that, as cut, lies 0.72 Å above the next layer, of Ti"], "about": "The ballistic conductance counts the channels that are open along the current, with the atoms at rest. It's the most that this perfect periodic structure could pass, with ideal contacts, and isn't a resistivity: a real line conducts far less once it's longer than a mean free path, and roughness can scatter its surface's states most.", "method": "Plane-wave PAW DFT in VASP, in r²SCAN, PBEsol and RPBE, at 450 eV, with the datasets Si and Ti_pv, about 15 Å of vacuum and no dipole correction. The structure is r²SCAN's, and in PBEsol and RPBE it's scaled evenly to that method's own bulk volume, without being relaxed again. The self-consistent run, which gives the work function, has a Gaussian smearing of 0.06 eV, and k-points that span 60 Å or more. In its fixed potential we took the bands and their slopes at 612 k-points in r²SCAN, on a mesh that is 2 times as fine near the Fermi level. Our own script then continued each level linearly across its cell of that mesh, found the chemical potential at 300 K, and averaged the number of open channels over the electrons' energies. The bulk's values are calculated likewise, along the same direction. The nominal thickness is that of a layer that holds the conductor's atoms at the bulk's mean volume for an atom. The excess energy is at 0 K, over as much of the bulk crystal as its atoms make. 1 fΩ m² is 10⁻¹⁵ Ω m², and one quantum is 77.5 µS.", "structure_found_by": "It's a flat cut through the crystal. It keeps r²SCAN's bulk lattice along its plane, in the shortest repeat. PBEsol relaxed all its atoms, both as cut and from a shaken start with no symmetry. The shaken one ended 0.463 eV lower, and r²SCAN then relaxed that. Longer repeats and other packings weren't searched, so it needn't be the lowest form, and a real film might reconstruct or break up. r²SCAN's relaxation has 0.1 eV of smearing, and k-points that span 40 Å or more. With those it also tried a start with parallel moments and one with mixed signs. No moment of 0.1 μB stayed that lowers the cell by 3 meV, so the final runs start with no spin.", "tests": "Our sums gave free electrons' exact conductance within 1% in one, two and three dimensions, but they can miscount at a node or a small gap, usually upwards, unless the mesh there is very fine. Several metals' bulk conductances are within about 1% of those that a second code, our DFT code, gave by another method, and CoSi's and CuAl2's within 3%. A finer mesh moved most tested bulks' by at most about 1%. In seven films, of Cu, Ru, Mo, NiAl, MoP, CoSi and NbAs, a cutoff of 600 eV, 5 Å more vacuum, denser k-points or a finer mesh for the bands moved r²SCAN's conductance by at most 1.1%, its excess energy by 0.4% and its work function by 0.03 eV (0.7%). ", "lab_check": "The conductance hasn't been checked against measurements. The work functions missed our check, on 24 clean faces of ten elements, in films of 1.5 nm or more, against Derry, Kern and Worth's recommended values (as arXiv:1902.07811 quotes them). On average r²SCAN's were 0.28 eV (5.9%) off, PBEsol's 0.20 eV (4.2%) and RPBE's 0.41 eV (8.7%), mostly too low, where our mark was 5%. Their changes between faces were 38 to 43% off, against a mark of 35%, though about 89% had the right sign.", "doubts": ["Some of these results are doubtful; see the notes after them."], "results": {"r²SCAN": {"ballistic_conductance_along": {"[100]": {"in_quanta_of_2e2_over_h_per_nm_of_width": 1.13, "per_area_of_the_cross_section_per_fOhm_m2": 0.213, "the_bulk's_per_fOhm_m2": 0.669, "over_the_bulk's": 0.318, "quanta_with_the_chemical_potential_shifted_by_eV": {"-0.2": 1.47, "-0.1": 1.23, "+0.1": 2.08, "+0.2": 2.91}, "conductivity_over_the_bulk's_if_all_states_had_one_lifetime": 0.101}, "[10-1]": {"in_quanta_of_2e2_over_h_per_nm_of_width": 1.27, "per_area_of_the_cross_section_per_fOhm_m2": 0.239, "the_bulk's_per_fOhm_m2": 0.583, "over_the_bulk's": 0.411, "quanta_with_the_chemical_potential_shifted_by_eV": {"-0.2": 2.32, "-0.1": 1.98, "+0.1": 0.945, "+0.2": 1.29}, "conductivity_over_the_bulk's_if_all_states_had_one_lifetime": 0.172}}, "density_of_states_at_the_chemical_potential_per_eV_and_atom_of_the_conductor": 0.363, "the_bulk's_density_of_states": 0.356, "work_function_eV": 4.41, "excess_energy_eV_per_atom": 0.727, "excess_energy_per_nominal_surface_J_m2": 1.71}, "PBEsol": {"lengths_scaled_by": 0.9958, "ballistic_conductance_along": {"[100]": {"in_quanta_of_2e2_over_h_per_nm_of_width": 1.22, "per_area_of_the_cross_section_per_fOhm_m2": 0.231, "the_bulk's_per_fOhm_m2": 0.672, "over_the_bulk's": 0.343, "quanta_with_the_chemical_potential_shifted_by_eV": {"-0.2": 1.63, "-0.1": 1.43, "+0.1": 2.14, "+0.2": 2.83}, "conductivity_over_the_bulk's_if_all_states_had_one_lifetime": 0.109}, "[10-1]": {"in_quanta_of_2e2_over_h_per_nm_of_width": 1.3, "per_area_of_the_cross_section_per_fOhm_m2": 0.246, "the_bulk's_per_fOhm_m2": 0.586, "over_the_bulk's": 0.42, "quanta_with_the_chemical_potential_shifted_by_eV": {"-0.2": 2.36, "-0.1": 2.18, "+0.1": 0.982, "+0.2": 1.15}, "conductivity_over_the_bulk's_if_all_states_had_one_lifetime": 0.148}}, "density_of_states_at_the_chemical_potential_per_eV_and_atom_of_the_conductor": 0.437, "the_bulk's_density_of_states": 0.38, "work_function_eV": 4.46, "excess_energy_eV_per_atom": 0.844, "excess_energy_per_nominal_surface_J_m2": 2.01}, "RPBE": {"lengths_scaled_by": 1.0101, "ballistic_conductance_along": {"[100]": {"in_quanta_of_2e2_over_h_per_nm_of_width": 1.23, "per_area_of_the_cross_section_per_fOhm_m2": 0.229, "the_bulk's_per_fOhm_m2": 0.661, "over_the_bulk's": 0.347, "quanta_with_the_chemical_potential_shifted_by_eV": {"-0.2": 1.51, "-0.1": 1.34, "+0.1": 2.15, "+0.2": 2.93}, "conductivity_over_the_bulk's_if_all_states_had_one_lifetime": 0.111}, "[10-1]": {"in_quanta_of_2e2_over_h_per_nm_of_width": 1.37, "per_area_of_the_cross_section_per_fOhm_m2": 0.255, "the_bulk's_per_fOhm_m2": 0.576, "over_the_bulk's": 0.443, "quanta_with_the_chemical_potential_shifted_by_eV": {"-0.2": 2.31, "-0.1": 2.1, "+0.1": 0.996, "+0.2": 1.31}, "conductivity_over_the_bulk's_if_all_states_had_one_lifetime": 0.177}}, "density_of_states_at_the_chemical_potential_per_eV_and_atom_of_the_conductor": 0.444, "the_bulk's_density_of_states": 0.397, "work_function_eV": 4.26, "excess_energy_eV_per_atom": 0.661, "excess_energy_per_nominal_surface_J_m2": 1.53}}, "agreement_on_the_conductance_per_area": {"[100]": {"range_across_methods_as_percent_of_their_mean": 8, "it_is": "below the bulk's in every method"}, "[10-1]": {"range_across_methods_as_percent_of_their_mean": 6, "it_is": "below the bulk's in every method"}}, "inside_the_film": {"about": "In r²SCAN. The shares of the conductance along [100] weigh each state by its projections on the atoms' spheres, which favour d orbitals.", "layers": 6, "spacings_of_the_top_layers_in_the_bulk_and_here_A": [[0.72, 0.7], [0.72, 0.538], [0.617, 0.029]], "percent_of_the_conductance_by_layer_from_the_top": [["Si", 4.4], ["Ti", 35.6], ["Si", 2.4], ["Si", 3.1], ["Ti", 52.2], ["Si", 2.3]]}, "structure_in_r²SCAN": {"repeat_A": [[4.7813, 0.0, 0.0], [2.3906, 4.2622, 0.0]], "currents'_directions": {"[100]": [1.0, 0.0, 0.0], "[10-1]": [0.489, 0.872, 0.0]}, "atoms_A": [["Si", 0.925, 3.697, 7.556], ["Ti", -1.368, 2.243, 8.085], ["Si", 2.234, 4.382, 9.445], ["Si", 1.01, 2.229, 9.474], ["Ti", -0.176, 4.382, 10.012], ["Si", -1.399, 2.267, 10.712]]}, "notes_on_the_results": {"doubts": ["An atom moved by 1.1 Å from the ideal cut, so this has partly rebuilt itself, and may no longer have the named faces or the crystal's packing.", "In r²SCAN, PBEsol and RPBE the conductance changes by over half within 0.1 eV of the chemical potential, so a small error in the levels would move it much."]}, "run_times": ["r²SCAN relaxation of a bulk crystal, in VASP, 2 runs (6 atoms): 101 to 345 s each on 16 vCPUs (AMD EPYC).", "r²SCAN bands of a bulk crystal, in VASP (6 atoms): 865 s on 32 vCPUs (AMD EPYC).", "PBEsol relaxation of a bulk crystal, in VASP, 2 runs (6 atoms): 52 to 232 s each on 16 vCPUs (AMD EPYC).", "PBEsol bands of a bulk crystal, in VASP (6 atoms): 338 s on 32 vCPUs (Intel Xeon).", "RPBE relaxation of a bulk crystal, in VASP, 2 runs (6 atoms): 48 to 154 s each on 16 vCPUs (AMD EPYC).", "RPBE bands of a bulk crystal, in VASP (6 atoms): 447 s on 32 vCPUs (AMD EPYC).", "PBEsol relaxation of a film, in VASP, 2 runs (6 atoms): 163 to 834 s each on 16 vCPUs (AMD EPYC, Intel Xeon).", "r²SCAN relaxation of a film, in VASP (6 atoms): 1,283 s on 16 vCPUs (AMD EPYC).", "r²SCAN single point of a film, in VASP, 2 runs (6 atoms): 438 to 462 s each on 16 vCPUs (AMD EPYC).", "r²SCAN bands of a film, in VASP (6 atoms): 2,318 s on 16 vCPUs (AMD EPYC).", "r²SCAN single point of a bulk crystal, in VASP (6 atoms): 340 s on 16 vCPUs (Intel Xeon).", "PBEsol bands of a film, in VASP (6 atoms): 915 s on 16 vCPUs (Intel Xeon).", "PBEsol single point of a bulk crystal, in VASP (6 atoms): 124 s on 16 vCPUs (AMD EPYC).", "RPBE bands of a film, in VASP (6 atoms): 1,063 s on 16 vCPUs (AMD EPYC).", "RPBE single point of a bulk crystal, in VASP (6 atoms): 113 s on 16 vCPUs (AMD EPYC)."]}